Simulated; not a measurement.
{"formula": "Ta3Nb2In", "space_group": "C2/m", "property": "optical response and colour of a metal", "method": {"name": "r²SCAN", "program": "dft", "known_error": "In our tests on 21 metals, its reflectance near 633 nm missed the measured one by 4 percentage points in the median, but by 19 to 28 in copper, TiN and AuAl₂, and in an earlier test by 38 in VN."}, "notes": ["The spectrum is that of independent particles, without local fields or spin–orbit coupling. The free electrons' damping isn't calculated, but taken as 0.1 eV. The transitions between bands are smeared by 0.1 eV, and their lifetimes, which would smooth peaks and dips, are left out.", "A reflectance is a flat surface's at normal incidence, and the colour is that of its mirror reflection in daylight. They and ε are means over polarisations. The film is free-standing and has that mean ε, and the sunlight is AM1.5G. The sphere is far smaller than the wavelength, and a value for a range is a mean over photon energy.", "The lowest plasmon is taken as the first energy at which ε₁ rises through zero with an ε₂ under 2, or under 5 if that zero is sharp. The strongest peak of energy loss can lie far higher. Over 8 eV ε₁ often grazes zero, so the plasmon can be many eV wide, and another zero could have counted. Its energy hasn't been tested against measurement."], "values": {"unscreened_plasma_energy_of_free_electrons_eV": 2.49, "least_unscreened_plasma_energy_over_polarisations_eV": 2.43, "polarisation_of_plasmon_and_onset": "none, as they are those of the mean ε", "lowest_plasmon_eV": 19.93, "interband_onset_eV": null, "reflectance_percent": {"450 nm": 48, "550 nm": 55, "633 nm": 59, "650 nm": 59}, "permittivity_at_633_nm": {"ε1": -3.1, "ε2": 23}, "interband_ε2": {"0.5 eV": 123, "0.75 eV": 72, "1 eV": 49, "1.25 eV": 38, "1.5 eV": 33, "2 eV": 23, "3 eV": 17, "5 eV": 14}, "plasmonic_quality_−ε1/ε2_at_633_nm": 0.13, "colour_CIELAB": {"L*": 79, "a*": 1, "b*": 7, "C*": 7}, "sunlight_absorbed_by_an_opaque_piece_percent": 39, "daylight_through_a_10_nm_film_percent": 22, "width_of_hyperbolic_range_eV": 0.0, "absorption_of_a_small_sphere_in_water_um2_per_um3": {"400 to 700 nm": 14, "700 to 1350 nm": 4.1}, "mean_interband_ε2_from_800_to_2500_nm": 57}, "structure": {"cell": {"a": 13.679, "b": 4.764, "c": 9.31, "beta": 132.69}, "sites": [["Ta", "4i", 0.0831, 0, 0.214], ["Ta", "4i", 0.2423, 0, 0.1092], ["Ta", "4i", 0.4145, 0, 0.0367], ["Nb", "4i", 0.0904, 0, 0.7136], ["Nb", "4i", 0.2543, 0, 0.6436], ["In", "4i", 0.4109, 0, 0.5396]], "relaxed_in": "r²SCAN", "starting_structure": "a calculated one from the Alexandria database"}, "ground_state": {"method": "r²SCAN", "program": "dft", "energy_above_hull_meV_per_atom": 62, "magnetic_order": "none"}, "notes_on_the_results": {"notes": ["The free electrons' plasma energy is 2.49 eV (2.6 at 32° from a, 2.5 along b and 2.4 at 11° from c). The mean ε₁ first rises through zero at 2.53 eV, but with an ε₂ of 17 that is too damped to count as a plasmon. The lowest zero that is sharp, or has little loss, is the plasmon at 19.93 eV.", "The mean ε₂ of the transitions between bands is already over 1 at 0.3 eV, the lowest energy that is looked at, so no onset is given. A clear window, in which it stays under 1 just above the plasmon, is looked for only where the plasmon lies under 5 eV.", "At 633 nm, by axis, ε is −5.1 + 23i along b, −4.4 + 22i at 22° from a and 0.20 + 25i at 20° from c. Depending on the polarisation, the reflectance runs from 57 to 60%, a contrast of 3 points.", "The absorption of a small sphere of it in water has no strong, clear peak between 0.5 and 5 eV, but rises to 38 μm² per μm³ by 5 eV. The sphere's plasmon needs ε₁ near −3.5 and a small ε₂.", "From 3.89 eV to 4.38 eV, ε₁ is negative for one polarisation and positive for another, and that is the widest of several such stretches. But to count as hyperbolic it has to be larger in size than ε₂ in both, and no such range is 0.05 eV wide. Within that stretch it comes nearest at 4.05 eV, where ε is −0.64 + 17i along c and 0.62 + 16i perpendicular to the bc plane."]}, "run_times": {"this_property": ["r²SCAN single point with independent-particle optics (12 atoms, 300 k-points, 194 bands, k·p interpolation between the k-points): 67 s on 16 vCPUs (AMD EPYC)."]}}